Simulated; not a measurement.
{"formula": "Rb3AgMg2Cl8", "space_group": "P-3m1", "property": "band gap", "method": {"name": "HSE06, without phonons or spin–orbit coupling, but for the values that name the coupling", "program": "dft"}, "values": {"band_gap_eV": 5.09, "gap_type": "direct", "valence_top_at": "Γ", "conduction_bottom_at": "Γ", "least_direct_gap_eV": 5.09, "band_gap_with_spin_orbit_eV": 5.06}, "structure": {"cell": {"a": 7.16, "c": 9.204}, "sites": [["Rb", "1a", 0, 0, 0], ["Rb", "2d", "1/3", "2/3", 0.3877], ["Ag", "1b", 0, 0, 0.5], ["Mg", "2d", "1/3", "2/3", 0.8035], ["Cl", "2d", "1/3", "2/3", 0.0504], ["Cl", "6i", 0.165, 0.835, 0.6908]], "relaxed_in": "r²SCAN+rVV10", "starting_structure": "a calculated one from the Alexandria database"}, "ground_state": {"method": "r²SCAN+rVV10", "program": "dft", "energy_above_hull_meV_per_atom": 71, "band_gap_eV": 4.11, "magnetic_order": "none"}, "notes_on_the_results": {"notes": ["The valence bands are as high at A, to within 0.01 eV.", "The gap with spin–orbit coupling is HSE06's, less the 0.03 eV that the coupling takes from the gap in r²SCAN on this structure."], "on_the_method": {"known_error": "In our tests on ten ionic halides to which it gave 4 to 6 eV, HSE06 was 1.1 to 2.6 eV narrower than the measured band gap."}}, "run_times": {"this_property": ["HSE06 single point with band energies (14 atoms, 18 k-points, bands at 2 k-points): 11 s on 16 vCPUs (AMD EPYC).", "r²SCAN single point, 2 runs (14 atoms): 11 s (36 k-points) and 14 s (108 k-points) on 4 vCPUs (Intel Xeon).", "r²SCAN single point with band energies, 2 runs (14 atoms, 36 k-points): 13 s (bands at 9 k-points) and 19 s (bands at 25 k-points) on 4 vCPUs (Intel Xeon).", "r²SCAN+SOC single point with band energies (14 atoms, 36 k-points, with a search for the band edges over many further k-points): 6 s on 16 vCPUs (AMD EPYC).", "Together these used 8.3 vCPU-minutes.", "Of these, the runs added for a study of the band edges with spin–orbit coupling (methods run: r²SCAN, r²SCAN+SOC) used 5.4 vCPU-minutes.", "A calculation may also rest on runs that weren't added for it."]}}